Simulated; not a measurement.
{"formula": "Na3Y2PuS6", "space_group": "C2/m", "property": "relaxed structure and formation energy", "method": {"name": "r²SCAN", "program": "dft", "known_error": "On compounds of Pa to Cm in our tests, with or without rVV10, it missed over 50 measured formation enthalpies by 0.07 to 0.08 eV per atom and 147 volumes by 2.2% on average."}, "notes": ["A learned potential took the relaxation's first steps, and DFT finished it. No distortion of lower symmetry was looked for, except any that an order of spins or orbitals brings, so the crystal may be unstable against one.", "The values with spin–orbit coupling rest on a further run, with no atom moved and the spins started along c. All the others leave it out. With Pa to Cm we haven't tested the coupling's effect on the formation energy against measurement, and it can differ much between functionals and between programs.", "The hull is built from a list of measured and predicted phases of these elements, in the same method. Most of those were relaxed by a learned potential and then loosely by DFT, which in a few left the potential's cell as it was.", "In our tests the cohesive energies of 22 transition metals missed by 0.4 eV per atom on average, and a compound carries its elements' errors in proportion.", "In our tests the cohesive energies of Th to Cm missed by up to 1 eV per atom.", "The density takes Pu's mass number as 244.", "A label such as Na1 counts that element's sites, in the structure's order.", "The formation energy is relative to bcc Na, hcp Y (ferromagnetic in r²SCAN, unlike the real metal; the moments lower that metal by about 40 meV per Y atom), distorted δ-Pu (not its usual form, antiferromagnetic in r²SCAN, unlike the real metal) and orthorhombic S₈.", "Our list of phases has no other structure of this formula, so none was compared.", "A partly filled 5f shell has several states in r²SCAN, and a calculation can end in one that is up to 0.1 eV per atom above the lowest, with another gap and another ranking of the magnetic orders.", "The moments on plutonium are the spins alone, without the orbital moment, which opposes the spin and is usually as large or larger. The real moments on plutonium, and their order, may be quite different, or they may vanish. With five 5f electrons plutonium's real moment is about 1 μB at most, and with six it is zero, so a larger spin here doesn't mean a larger real moment.", "Plutonium has no stable isotope, so this crystal is radioactive.", "With spin–orbit coupling a gap in r²SCAN is usually too narrow, so it needn't be nearer the real one than the gap without.", "r²SCAN can choose the wrong magnetic order, or give one to a crystal that really has none."], "caution": "Some of these results are doubtful; see the notes after them.", "structure": {"cell": {"a": 6.968, "b": 12.029, "c": 7.002, "beta": 109.35}, "sites": [["Na", "2a", 0, 0, 0], ["Na", "4g", 0, 0.3334, 0], ["Y", "4h", 0, 0.1666, 0.5], ["Pu", "2d", 0, 0.5, 0.5], ["S", "4i", 0.2375, 0, 0.7301], ["S", "8j", 0.2458, 0.3309, 0.729]], "relaxed_in": "r²SCAN", "before_relaxation": {"source": "a calculated one from the Alexandria database", "space_group": "C2/m", "cell": {"a": 6.958, "b": 12.051, "c": 7.053, "beta": 109.2}, "sites": [["Na", "2a", 0, 0, 0], ["Na", "4g", 0, 0.333, 0], ["Y", "4h", 0, 0.1666, 0.5], ["Pu", "2d", 0, 0.5, 0.5], ["S", "4i", 0.2397, 0, 0.7275], ["S", "8j", 0.2438, 0.332, 0.7273]]}}, "values": {"formation_energy_eV_per_atom": -2.076, "energy_above_hull_meV_per_atom": 1, "cohesive_energy_eV_per_atom": 4.78, "band_gap_eV": 0.98, "gap_is_direct": false, "least_direct_gap_eV": 0.99, "density_g_per_cm3": 4.1, "volume_Å3_per_atom": 23.07, "magnetic_order": "ferromagnetic", "kind_of_order_is_decided_in_this_method": false, "net_moment_μB_per_formula_unit": 5.0, "formation_energy_with_spin_orbit_eV_per_atom": -2.069, "band_gap_with_spin_orbit_eV": 0.85, "dimensions_of_bonding": 3, "is_polar": false, "nearest_neighbours_Å": {"Y–S": 2.75, "Pu–S": 2.8, "Na–S": 2.9}, "neighbours": {"Na1": "6 S (2 at 2.90 and 4 at 2.94 Å) [NaS₆ octahedron, angles 86 to 94°]", "Na2": "6 S (2 at 2.90, 2 at 2.94 and 2 at 2.95 Å) [NaS₆ octahedron, angles 86 to 94°]", "Y": "6 S (4 at 2.75 and 2 at 2.76 Å) [YS₆ octahedron, angles 86 to 93°]", "Pu": "6 S (4 at 2.80 and 2 at 2.81 Å) [PuS₆ octahedron, angles 86 to 94°]", "S1": "2 Y at 2.75 Å, 1 Pu at 2.81 Å and 3 Na (1 at 2.90 and 2 at 2.94 Å)", "S2": "2 Y at 2.75 and 2.76 Å, 1 Pu at 2.80 Å and 3 Na (1 at 2.90, 1 at 2.94 and 1 at 2.95 Å)"}, "lowest_mixture_of_other_formulas": [{"formula": "NaYS2", "space_group": "R-3m", "share_of_atoms": 0.667, "formation_energy_eV_per_atom": -2.146, "structure_is_from": "the Materials Project"}, {"formula": "NaPuS2", "space_group": "R-3m", "share_of_atoms": 0.333, "formation_energy_eV_per_atom": -1.938, "structure_is_by_analogy": true}], "energy_above_that_mixture_meV_per_atom": 1}, "notes_on_the_results": {"notes": ["Another state ties with parallel spins, which are shown by convention.", "Through its 6 S, each Na shares edges with 6 Na, 4 Y and 2 Pu, and corners with 4 Y and 2 Pu. Through its 6 S, Y shares edges with 6 Na, 3 Y and 3 Pu, and corners with 6 Na. Through its 6 S, Pu shares edges with 6 Na and 6 Y, and corners with 6 Na.", "The magnetic order is undecided, since the lowest states are too close to rank with confidence.", "The band gap is indirect, from the zone-boundary point k = (0, 1, 0) to a point near k = (0.29, 0.54, −0.29). Both edges of the gap belong to the majority spin. The least direct gap within one spin lies at a point near k = (0, 0.67, 0). r²SCAN puts the filled 5f levels of plutonium too high and the empty ones too low, so the real gap may be much wider than r²SCAN's. Here k is in the reciprocal axes of the conventional cell."]}, "run_times": {"relaxation_and_ground_state": ["The learned potential PET-OMat, first guess at the structure, which DFT may not use (12 atoms): 11 s on 4 vCPUs (Intel Xeon).", "r²SCAN single point, 5 runs (spin-polarised): from 30 s (12 atoms, 36 k-points, light settings) to 1.9 min (24 atoms, 18 k-points, light settings) on 4 vCPUs (Intel Xeon), summing to 5.1 min.", "r²SCAN single point, 8 runs (spin-polarised): from 9 s (24 atoms, 20 k-points, light settings) to 1.9 min (24 atoms, 96 k-points) on 16 vCPUs, summing to 6.0 min.", "r²SCAN relaxation, 2 runs (spin-polarised): 50 s (12 atoms, 80 k-points, 6 steps) and 60 s (24 atoms, 24 k-points, 2 steps) on 16 vCPUs.", "r²SCAN single point with band energies, 2 runs (12 atoms, 192 k-points, spin-polarised): 35 s (bands at 151 k-points) and 38 s (bands at 76 k-points) on 16 vCPUs (AMD EPYC).", "r²SCAN single point with band energies (12 atoms, 36 k-points, bands at 17 k-points, spin-polarised): 62 s on 4 vCPUs (Intel Xeon).", "r²SCAN+SOC single point with band energies, 2 runs (12 atoms, 36 k-points): 60 s (bands at 17 k-points) and 3.0 min (with a search for the band edges over many further k-points) on 16 vCPUs (AMD EPYC).", "Together these used 3.9 vCPU-hours."]}}